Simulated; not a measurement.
{"formula": "Tl4NpF10", "space_group": "C2/m", "property": "relaxed structure and formation energy", "method": {"name": "r²SCAN", "program": "dft", "known_error": "On compounds of Pa to Cm in our tests, with or without rVV10, it missed over 50 measured formation enthalpies by 0.07 to 0.08 eV per atom and 147 volumes by 2.2% on average."}, "notes": ["A learned potential took the relaxation's first steps, and DFT finished it. No distortion of lower symmetry was looked for, except any that an order of spins or orbitals brings, so the crystal may be unstable against one.", "The values with spin–orbit coupling rest on a further run, with no atom moved and the spins started along c. All the others leave it out. With Pa to Cm we haven't tested the coupling's effect on the formation energy against measurement, and it can differ much between functionals and between programs.", "The hull is built from a list of measured and predicted phases of these elements, in the same method. Most of those were relaxed by a learned potential and then loosely by DFT, which in a few left the potential's cell as it was.", "In our tests the cohesive energies of Th to Cm missed by up to 1 eV per atom.", "Without spin–orbit coupling, which lowers free atoms of Tl, Pb, Bi and Po, the cohesive energy is too high.", "The states at the Fermi level are averaged over about 0.1 eV.", "A label such as Tl1 counts that element's sites, in the structure's order.", "The formation energy is relative to hcp Tl, α-Np and F₂ molecules.", "Our list of phases has no other structure of this formula, so none was compared.", "A partly filled 5f shell has several states in r²SCAN, and a calculation can end in one that is up to 0.1 eV per atom above the lowest, with another gap and another ranking of the magnetic orders. An order of the 5f electrons can distort a crystal far more here than it really does: in our tests it strained a cubic one by 3.5%.", "The moments on neptunium are the spins alone, without the orbital moment, which opposes the spin and is usually as large or larger. The real moments on neptunium, and their order, may be quite different, or they may vanish.", "Neptunium has no stable isotope, so this crystal is radioactive.", "r²SCAN can give a metal moments that are too large, or that the real one lacks, and can choose the wrong order."], "caution": "Some of these results are doubtful; see the notes after them.", "structure": {"cell": {"a": 12.828, "b": 6.032, "c": 9.067, "beta": 131.14}, "sites": [["Tl", "4i", 0.1992, 0, 0.6012], ["Tl", "4i", 0.3986, 0, 0.2104], ["Np", "2a", 0, 0, 0], ["F", "4h", 0, 0.2855, 0.5], ["F", "8j", 0.071, 0.2217, 0.2432], ["F", "8j", 0.1807, 0.2115, 0.0801]], "relaxed_in": "r²SCAN", "before_relaxation": {"source": "a calculated one from the Alexandria database", "space_group": "I4/m", "cell": {"a": 9.735, "c": 6.383}, "sites": [["Tl", "8h", 0.1877, 0.4059, 0], ["Np", "2a", 0, 0, 0], ["F", "4d", 0, 0.5, 0.25], ["F", "16i", 0.0817, 0.162, 0.1952]]}}, "values": {"formation_energy_eV_per_atom": -2.579, "energy_above_hull_meV_per_atom": 105, "cohesive_energy_eV_per_atom": 4.01, "band_gap_eV": 0.0, "states_at_fermi_level_per_eV_per_atom": 0.1, "unenhanced_sommerfeld_coefficient_mJ_per_K2_per_mol_of_atoms": 0.24, "density_g_per_cm3": 7.82, "volume_Å3_per_atom": 17.61, "magnetic_order": "antiferromagnetic", "kind_of_order_is_decided_in_this_method": true, "net_moment_μB_per_formula_unit": 0.0, "formation_energy_with_spin_orbit_eV_per_atom": -2.532, "band_gap_with_spin_orbit_eV": 0.0, "states_at_fermi_level_with_spin_orbit_per_eV_per_atom": 0.17, "dimensions_of_bonding": 3, "is_polar": false, "nearest_neighbours_Å": {"Np–F": 2.2, "Tl–F": 2.4}, "neighbours": {"Tl1": "8 F (2 at 2.69, 2 at 2.81 and 4 at 2.83 Å) [distorted TlF₈ cube]", "Tl2": "8 F at 2.40 to 2.73 Å [distorted TlF₈ cube]", "Np": "8 F (4 at 2.20 and 4 at 2.31 Å) [NpF₈ cube]", "F1": "4 Tl (2 at 2.40 and 2 at 2.69 Å, the nearest two 115° apart)", "F2": "1 Np at 2.20 Å and 3 Tl (1 at 2.63 and 2 at 2.83 Å)", "F3": "1 Np at 2.31 Å and 3 Tl (1 at 2.55, 1 at 2.73 and 1 at 2.81 Å)"}, "lowest_mixture_of_other_formulas": [{"formula": "Tl3F5", "space_group": "Pnma", "share_of_atoms": 0.533, "formation_energy_eV_per_atom": -2.007, "structure_is_from": "Alexandria"}, {"formula": "TlNpF5", "space_group": "P2_1/c", "share_of_atoms": 0.467, "formation_energy_eV_per_atom": -3.457, "structure_is_by_analogy": true}], "energy_above_that_mixture_meV_per_atom": 105}, "notes_on_the_results": {"notes": ["The crystal's relaxation began in space group I4/m with 15 atoms in the primitive cell, and didn't keep that symmetry.", "Through its 8 F, each Tl shares edges with 9 Tl and 3 Np. Through its 8 F, Np shares edges with 12 Tl.", "Against the structure on which the magnetic orders were first compared, the lowest one's relaxation strains the crystal by up to 4.8% and shifts atoms by up to 0.21 Å.", "Any gap is under 0.05 eV. Its Fermi level lies about 0.7 eV below a gap of about 0.7 eV, with 4 holes between them for every 30 atoms. r²SCAN puts the filled 5f levels of neptunium too high and the empty ones too low, which can close a gap. Such salts are usually insulators, so the real crystal may well have a gap."]}, "run_times": {"relaxation_and_ground_state": ["The learned potential PET-OMat, first guess at the structure, which DFT may not use (15 atoms): 11 s on 4 vCPUs (AMD EPYC).", "r²SCAN single point, 11 runs (15 atoms): from 34 s to 1.8 min (both of those: 45 k-points, spin-polarised, light settings) on 4 vCPUs (Intel Xeon), summing to 14 min.", "r²SCAN single point, 14 runs (spin-polarised): from 16 s (30 atoms, 45 k-points, light settings) to 11 min (60 atoms, 24 k-points, light settings) on 16 vCPUs, summing to 32 min.", "r²SCAN single point (30 atoms, 96 k-points, spin-polarised, light settings): 13 min on 32 vCPUs (Intel Xeon).", "r²SCAN relaxation, 7 runs (spin-polarised): from 91 s (15 atoms, 320 k-points, 2 steps) to 90 min (60 atoms, 40 k-points, 28 steps) on 16 vCPUs (Intel Xeon), summing to 2.2 h.", "r²SCAN single point with band energies (30 atoms, 160 k-points, bands at 140 k-points, spin-polarised): 7.3 min on 16 vCPUs (Intel Xeon).", "r²SCAN single point with density of states (30 atoms, 50 k-points, 400-point k-mesh for the density of states, spin-polarised): 4.0 min on 16 vCPUs (Intel Xeon).", "r²SCAN+SOC single point with density of states (30 atoms, 50 k-points, 400-point k-mesh for the density of states): 28 min on 16 vCPUs (Intel Xeon).", "Together these used 62 vCPU-hours."]}}